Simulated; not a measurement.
{"formula": "CuPd2PtO6", "space_group": "Cmmm", "property": "relaxed structure and formation energy", "method": {"name": "r²SCAN", "program": "dft", "known_error": "On oxides and halides in our tests, it missed measured formation enthalpies by 0.07 eV per atom and volumes by 1% on average. Its competing phases and elements may have used any of our builds. Put on one zero, their energies agreed within 0.13 meV per atom in nine of ten, but about one magnetic run in fifty ended in another state."}, "notes": ["A learned potential took the relaxation's first steps, and DFT finished it. No distortion of lower symmetry was looked for, except any that an order of spins or orbitals brings, so the crystal may be unstable against one.", "The values with spin–orbit coupling rest on a further run, with no atom moved and the spins started along c. All the others leave it out.", "The hull is built from a list of measured and predicted phases of these elements, in the same method. Most of those were relaxed by a learned potential and then loosely by DFT, which in a few left the potential's cell as it was.", "In our tests the cohesive energies of 22 transition metals missed by 0.4 eV per atom on average, and a compound carries its elements' errors in proportion.", "The states at the Fermi level are averaged over about 0.1 eV.", "A label such as O1 counts that element's sites, in the structure's order.", "The formation energy is relative to fcc Cu, fcc Pd (ferromagnetic in r²SCAN, unlike the real metal; the moments lower that metal by about 10 meV per Pd atom), fcc Pt and O₂ molecules.", "Our list of phases has no other structure of this formula, so none was compared.", "r²SCAN binds monovalent Cu in oxides too weakly against divalent Cu and the metal, by about 0.1 eV for each Cu atom in our test against measurement. So it makes Cu₂O unstable against CuO and Cu, though the real one is stable.", "Without a U, r²SCAN can turn an insulating oxide or halide with moments into a metal.", "r²SCAN can give a metal moments that are too large, or that the real one lacks, and can choose the wrong order."], "caution": "Some of these results are doubtful; see the notes after them.", "values": {"formation_energy_eV_per_atom": -0.588, "energy_above_hull_meV_per_atom": 28, "cohesive_energy_eV_per_atom": 4.07, "band_gap_eV": 0.0, "states_at_fermi_level_per_eV_per_atom": 0.13, "unenhanced_sommerfeld_coefficient_mJ_per_K2_per_mol_of_atoms": 0.31, "density_g_per_cm3": 8.55, "volume_Å3_per_atom": 11.02, "magnetic_order": "ferromagnetic", "kind_of_order_is_decided_in_this_method": false, "net_moment_μB_per_formula_unit": 0.88, "formation_energy_with_spin_orbit_eV_per_atom": -0.592, "band_gap_with_spin_orbit_eV": 0.0, "states_at_fermi_level_with_spin_orbit_per_eV_per_atom": 0.13, "dimensions_of_bonding": 3, "is_polar": false, "nearest_neighbours_Å": {"Pt–O": 1.94, "Pd–O": 1.99, "Cu–O": 2.1}, "neighbours": {"Cu": "8 O (4 at 2.10 and 4 at 2.48 Å) [distorted CuO₈ cube]", "Pd": "6 O (4 at 1.99 and 2 at 2.09 Å) [PdO₆ octahedron, angles 79 to 101°]", "Pt": "4 O at 1.94 Å [PtO₄ square, angles 81 to 99°]", "O1": "2 Pd at 2.09 Å and 2 Cu at 2.10 Å", "O2": "1 Pt at 1.94 Å, 2 Pd at 1.99 Å and 1 Cu at 2.48 Å"}, "shortest_distances_of_other_pairs_Å": {"Cu–Cu": 3.07, "Pd–Pd": 3.07, "Pt–Pt": 3.07, "Cu–Pd": 3.43, "Pd–Pt": 3.43, "Cu–Pt": 3.61}, "lowest_mixture_of_other_formulas": [{"formula": "CuPd3O6", "space_group": "Cmmm", "share_of_atoms": 0.5, "formation_energy_eV_per_atom": -0.573, "structure_is_from": "OQMD"}, {"formula": "PtO2", "space_group": "Pnnm", "share_of_atoms": 0.3, "formation_energy_eV_per_atom": -0.625, "structure_is_from": "the Materials Project"}, {"formula": "CuPdO2", "space_group": "Pmna", "share_of_atoms": 0.2, "formation_energy_eV_per_atom": -0.711, "structure_is_from": "the Materials Project"}], "energy_above_that_mixture_meV_per_atom": 28}, "structure": {"cell": {"a": 7.213, "b": 9.945, "c": 3.073}, "sites": [["Cu", "2a", 0, 0, 0], ["Pd", "4f", 0.25, 0.25, 0.5], ["Pt", "2b", 0.5, 0, 0], ["O", "4j", 0, 0.1435, 0.5], ["O", "8p", 0.204, 0.373, 0]], "relaxed_in": "r²SCAN", "before_relaxation": {"source": "a calculated one from the Open Quantum Materials Database", "space_group": "Cmmm", "cell": {"a": 7.199, "b": 9.999, "c": 3.099}, "sites": [["Cu", "2a", 0, 0, 0], ["Pd", "4f", 0.25, 0.25, 0.5], ["Pt", "2b", 0.5, 0, 0], ["O", "4j", 0, 0.1429, 0.5], ["O", "8p", 0.2057, 0.3738, 0]]}}, "notes_on_the_results": {"notes": ["Another state ties with parallel spins, which are shown by convention.", "Through its 8 O, Cu shares edges with 2 Cu, 8 Pd and 2 Pt. Through its 6 O, Pd shares edges with 4 Cu and 2 Pd, and corners with 2 Pd (Pd–O–Pd 119°) and 4 Pt. Through its 4 O, Pt shares edges with 2 Cu, and corners with 8 Pd.", "The magnetic order is undecided, since the lowest states are too close to rank with confidence.", "It has no gap, as the valence and conduction bands overlap, by at least 0.55 eV.", "With spin–orbit coupling it has no gap, as the valence and conduction bands, of both spins together, overlap by at least 0.60 eV. Without it there is none, as they overlap by at least 0.55 eV. The two overlaps come from different k-points, so a change in them needn't all be the coupling's."]}, "run_times": {"relaxation_and_ground_state": ["The learned potential PET-MAD, first guess at the structure, which DFT may not use (10 atoms): 18 s on 4 vCPUs (AMD EPYC).", "r²SCAN single point, 9 runs (10 atoms): from 10 s (288 k-points, light settings) to 18 s (384 k-points, spin-polarised, light settings) on 4 vCPUs (AMD EPYC), summing to 2.3 min.", "r²SCAN single point, 14 runs (spin-polarised): from 9 s (20 atoms, 144 k-points, light settings) to 66 s (40 atoms, 192 k-points) on 16 vCPUs (AMD EPYC), summing to 4.3 min.", "r²SCAN relaxation, 4 runs (spin-polarised): from 20 s (10 atoms, 360 k-points, 5 steps) to 1.7 min (40 atoms, 192 k-points, 5 steps) on 16 vCPUs (AMD EPYC), summing to 3.2 min.", "r²SCAN single point with band energies, 5 runs (10 atoms, 768 k-points, spin-polarised): from 14 s (bands at 322 k-points) to 25 s (bands at 518 k-points) on 16 vCPUs (AMD EPYC), summing to 90 s.", "r²SCAN single point with density of states (10 atoms, 216 k-points, 1,728-point k-mesh for the density of states, spin-polarised): 9 s on 16 vCPUs (AMD EPYC).", "r²SCAN+SOC single point with density of states (10 atoms, 216 k-points, 1,728-point k-mesh for the density of states): 42 s on 16 vCPUs (AMD EPYC).", "r²SCAN+SOC single point with band energies (10 atoms, 216 k-points, bands at 21 k-points): 15 s on 16 vCPUs (AMD EPYC).", "Together these used 2.9 vCPU-hours."]}}